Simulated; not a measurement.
{"material": "amorphous ZrO₂", "defect": "Al in place of Zr", "method": "These results are calculated by density functional theory, in the hybrid HSE06 unless a key names another functional. The film is modelled by 6 periodic cells, with no surface, which were chosen from 12 for a low energy and a wide gap. First the learned potential PET-MAD-S 1.6 quenched them from the melt at about 70 K/ps, with springs to keep hot anions from pairing. r²SCAN then aged each by keeping whichever of over 100 local disturbances lowered it, and r²SCAN+rVV10 relaxed it to zero stress. Plain r²SCAN then relaxed its atoms once more. Each site is a random Zr atom of a cell. The film only relaxes about the defect, and isn't melted or annealed with it, so an impurity that was there during growth may be bonded otherwise. Our plane-wave PAW DFT code relaxed each charge at fixed volume and spin, first in r²SCAN (500 eV) from distorted starts and from the neighbouring charges' structures, and then in HSE06 (450 eV) from the best of those, at Γ. Spin–orbit coupling and zero-point motion are left out. Charged cells have Kumagai and Oba's correction, and vertical levels that of Gake et al., both in our own code, with the film's dielectric constants from perturbation theory in r²SCAN, at Γ in one to three of its cells.", "known_error": "In our tests, mostly on vacancies, H and main-group guests in oxides and nitrides, a site's thermodynamic level in HSE06 moved by 0.05 eV in VASP at the same structures (root mean square), by 0.2 in a cell four times as large, and by 0.2 with 60% more starts, which moved a mean of six sites by 0.1. Most hardly moved, and a few by 1 eV or more. Those starts moved HSE06's vertical levels by 0.4 eV, and formation energies in both HSE06 and r²SCAN by 0.2, apart from two sites in Si₃N₄. Where we compared them, HSE06's gaps of such cells lay from about 1.5 eV under measured ones (SiO₂ and AlN) to about 1 over (Nb₂O₅), so whether a level near an edge is in a real film's gap isn't settled.", "check_against_measurements": "In HSE06, eleven vertical levels in amorphous oxides were 0.9 eV from measured absorption, photoemission and detrapping energies (root mean square), which misses our bar of 0.6, though an absorption also has the attraction that these leave out. The error in a change was 1.2 eV, against 2.1 for predicting none. HSE06's thermodynamic levels in two silicate glasses failed against redox potentials in melts: under 80% of pairs were in order, and changes were worse than predicting none. A melt compensates each charge and these cells don't, and the errors follow the defect's charge, by about 1 eV for each unit.", "definitions": "A level is the Fermi level at which two relaxed charges are equal in energy, whatever barrier lies between them. A vertical level keeps the atoms of its first charge, and has no attraction between electron and hole. Each method's edges are its own highest filled and lowest empty levels of the same cell with nothing added. They can be tail states, and they and the film's own traps can lie on the miscoordinated atoms that a fast quench leaves. U is the level at which a charge gains an electron less that at which it loses one. It is given only at sites where every carrier is on or beside the defect, and the spin on the Al changes in both steps with no bond between anions made or broken, so its mean needn't be the difference of the mean levels. A carrier counts as spread if under about half of it lies in a sphere of 15 atoms' volume. So small a cell can't hold a shallow, hydrogen-like state. A state with no unpaired electron is spin-restricted. Each method has its own state of each charge, which is the lowest that it found, except that one with a spread carrier has to be 0.7 eV lower to count, and one with a carrier trapped elsewhere 0.5 eV. Charges that weren't tried can be lower, as the film itself can trap further carriers. A bond is any contact within 0.45 Å of the covalent radii's sum that no third atom bridges at over 80°. Formation energies have the Fermi level at the method's own valence edge, and exchange atoms with fcc Al and ω-Zr. They leave out what the glass itself gained, where undoing the defect shows a gain. If the Al held all the change, its formal valence would be the charge plus 4.", "charges_tried": ["0", "−1"], "sites": 6, "levels": [{"charges": "0/−1", "above_valence_edge_in_hse06_ev": {"mean": 1.09, "standard_deviation": 0.22, "sites": 6}, "below_conduction_edge_in_hse06_ev": {"mean": 4.12, "standard_deviation": 0.22, "sites": 6}, "above_valence_edge_by_site_in_hse06_ev": [1.3, 0.83, 0.9, 0.96, 1.35, 1.17], "above_valence_edge_where_all_carriers_are_on_or_beside_the_defect_in_hse06_ev": {"mean": 1.05, "standard_deviation": 0.22, "sites": 4}, "above_valence_edge_in_r2scan_ev": {"mean": 0.37, "standard_deviation": 0.21, "sites": 6}, "notes_on_hse06": ["At 4 of the 6 sites the spin changes on the atoms beside the Al, and hardly on the Al itself.", "At 2 of the 6 sites a carrier lies mainly on the film's atoms beyond the defect's first neighbours at charge 0, in a trap that the film has anyway or that the defect made."]}], "vertical_levels": [{"from_charge": "0", "to_charge": "−1", "above_valence_edge_in_hse06_ev": {"mean": 2.84, "standard_deviation": 0.25, "sites": 4}, "below_conduction_edge_in_hse06_ev": {"mean": 2.41, "standard_deviation": 0.22, "sites": 4}, "above_valence_edge_by_site_in_hse06_ev": [3.18, 2.76, 2.58, null, null, 2.84], "notes_on_hse06": ["At 2 of the 6 sites there is no value, as a carrier lay away from the defect, the orbital nearest the gap wasn't the defect's, the changed state wasn't found on it, or a calculation failed. The mean leaves such sites out."]}], "states_in_hse06": [{"charge": "0", "sites_by_where_its_carriers_lie": {"on or beside the defect": 4, "some trapped elsewhere in the film": 2}, "sites_where_it_is_the_lowest_of_the_charges_tried_somewhere_in_the_gap": 6, "sites_by_unpaired_electrons": {"1": 6}, "sites_by_element_with_most_spin": {"O": 6}, "the_guests_spin_and_bonds_are_of": "the 4 of these sites with no carrier elsewhere", "spin_on_the_added_Al_where_the_state_has_unpaired_electrons": {"mean": -0.01, "standard_deviation": 0.0, "sites": 4}, "bonds_of_the_added_Al": {"O": {"mean_number": 5.0, "mean_length_angstrom": 1.89}}, "formation_energy_in_r2scan_ev": {"mean": 4.33, "standard_deviation": 0.63, "sites": 6}}, {"charge": "−1", "sites_where_it_is_the_lowest_of_the_charges_tried_somewhere_in_the_gap": 6, "sites_by_unpaired_electrons": {"0": 6}, "bonds_of_the_added_Al": {"O": {"mean_number": 4.8, "mean_length_angstrom": 1.89}}, "formation_energy_in_r2scan_ev": {"mean": 4.71, "standard_deviation": 0.52, "sites": 6}}], "film": {"cells": 6, "atoms_in_a_cell": {"O": 72, "Zr": 36}, "atoms_of_all_its_cells_by_number_of_bonds_in_r2scan": {"O": {"2": 12, "3": 262, "4": 156, "5": 2}, "Zr": {"5": 6, "6": 79, "7": 109, "8": 21, "9": 1}}, "density_in_r2scan_rvv10_g_per_cm3": 5.51, "static_dielectric_constant_in_r2scan": 21.55, "electronic_dielectric_constant_in_r2scan": 4.72, "gap_in_hse06_ev": 5.21, "gap_in_r2scan_ev": 4.05, "cells_found_to_trap_one_hole_stably_with_nothing_added_in_hse06": "6 of 6", "level_of_that_hole_above_valence_edge_in_hse06_ev": {"mean": 0.97, "standard_deviation": 0.06, "sites": 6}, "cells_found_to_trap_one_electron_stably_with_nothing_added_in_hse06": "6 of 6", "level_of_that_electron_above_valence_edge_in_hse06_ev": {"mean": 4.61, "standard_deviation": 0.12, "sites": 6}}, "run_times": ["a batch of r²SCAN relaxations in our DFT code, 58 runs (108 atoms): 10 to 372 s each on 16 vCPUs (AMD EPYC).", "a batch of HSE06 relaxations in our DFT code, 24 runs (108 atoms): 33 to 1,243 s each on 16 vCPUs (AMD EPYC).", "a batch of HSE06 single points in our DFT code, 4 runs (108 atoms): 36 to 42 s each on 16 vCPUs (AMD EPYC)."]}